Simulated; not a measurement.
{"formula": "Ta3MoFe2", "space_group": "P4/mmm", "property": "plasma frequency and Fermi velocity", "method": {"name": "r²SCAN", "program": "The DFT code and BoltzTraP2 26.3.1", "known_error": "In our tests on 28 metals, its plasma frequencies missed the measured ones by 13% in the median and were mostly too high, most of all in the magnets Fe and FeSn, at 1.7 and 2.6 times the measured."}, "notes": ["BoltzTraP2 interpolated the bands from 5115 irreducible k-points. The sums over the Fermi surface are at 300 K, without spin–orbit coupling. The plasma frequency is Drude's, unscreened. All electrons are taken to have one mean free path λ, which isn't calculated. Correlations that make electrons heavier are left out.", "These are the figures of the magnetic order that is given, and can change much with that order.", "The remaining notes are on the crystal's structure and ground state.", "r²SCAN puts the magnetic metals Cr, Fe and Co too low in energy beside many of their compounds, so one that has been made can seem unstable, most of all where that element is among its competing phases.", "r²SCAN can give a metal moments that are too large, or that the real one lacks, and can choose the wrong order."], "structure": {"cell": {"a": 3.142, "c": 9.206}, "sites": [["Ta", "1a", 0, 0, 0], ["Ta", "2g", 0, 0, 0.327], ["Mo", "1d", 0.5, 0.5, 0.5], ["Fe", "2h", 0.5, 0.5, 0.1588]], "relaxed_in": "r²SCAN", "starting_structure": "a calculated one from the Alexandria database"}, "values": {"plasma_frequency_eV": 3.52, "rms_fermi_velocity_1e5_m_per_s": 3.41, "resistivity_times_mean_free_path_1e-16_ohm_m2": 15.1, "lowest_plasma_frequency_eV": 2.4, "highest_plasma_frequency_eV": 3.97, "resistivity_times_mean_free_path_along_best_axis_1e-16_ohm_m2": 11.6, "resistivity_times_mean_free_path_along_worst_axis_1e-16_ohm_m2": 37.9}, "ground_state": {"method": "r²SCAN", "program": "dft", "energy_above_hull_meV_per_atom": 59, "magnetic_order": "antiferromagnetic"}, "notes_on_the_results": {"notes": ["The plasma frequency is 3.97 eV in the ab plane and 2.40 along c, with a root mean square of 3.52. On their own k-mesh, these sums have 0.62 states per eV and atom at the Fermi level.", "The resistivity times λ is 11.6 × 10⁻¹⁶ Ω m² in the ab plane and 37.9 along c, with a harmonic mean of 15.1."]}, "run_times": {"this_property": ["r²SCAN single point with band energies, 24 runs (12 atoms, 484 k-points, spin-polarised): from 21 s (bands at 63 k-points) to 62 s (bands at 320 k-points) on 16 vCPUs (AMD EPYC), summing to 16 min.", "BoltzTraP2, band interpolation and Boltzmann transport, 5 runs (12 atoms, 16 bands): from 4 s (63 irreducible k-points) to 34 s (1,848 irreducible k-points) on 4 vCPUs (AMD EPYC), summing to 61 s.", "BoltzTraP2, band interpolation and Boltzmann transport (12 atoms, 16 bands, 5,115 irreducible k-points): 2.1 min on 32 vCPUs (AMD EPYC).", "Together these used 5.6 vCPU-hours."]}}